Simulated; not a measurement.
{"formula": "La3AgSiS7", "space_group": "P6_3", "property": "point defect", "of": {"defect": "Ag on La's site"}, "method": {"name": "DD-RSH-CAM supercell at one k-point, with the atoms held where r²SCAN left them after a search in PBEsol, and corrected for its size", "program": "VASP 6.6.1, with our DFT code for the band gap and the permittivities, and pydefect 0.10.1 for the correction"}, "notes": ["Charges from +2 to −4 were calculated, in a supercell of 48 atoms whose images lie 10.5 Å apart. There, at one mean-value k-point, away from Γ, VASP relaxed 25 defect structures with PBEsol, and then, with r²SCAN, the best at each charge that the defect held. A relaxation stops, often at its first step in the second functional, once it is predicted to gain under 4 meV more in the first or 8 meV in the second, and that gain is counted. One that runs out of steps may have up to 50 meV left. The size correction (after Kumagai and Oba) uses a static permittivity of 14.9 to 15.6 by axis.", "The remaining notes are on the crystal's structure and ground state.", "r²SCAN puts Cu's and Ag's filled d levels too high, so such a compound's gap is typically 0.6 to 1.1 eV too narrow, and can close."], "caution": "Some of these results are doubtful; see the notes after them.", "structure": {"cell": {"a": 10.497, "c": 5.817}, "sites": [["Ag", "2a", 0, 0, 0], ["La", "6c", 0.121, 0.3596, 0.0363], ["Si", "2b", "1/3", "2/3", 0.6251], ["S", "2b", "1/3", "2/3", 0.2638], ["S", "6c", 0.0868, 0.2637, 0.5243], ["S", "6c", 0.1194, 0.5935, 0.7659]], "relaxed_in": "r²SCAN", "starting_structure": "a measured one from the Crystallography Open Database"}, "values": {"stable_charges": null, "transition_levels": null}, "ground_state": {"method": "r²SCAN", "program": "our DFT code", "energy_above_hull_meV_per_atom": 0, "magnetic_order": "none"}, "notes_on_the_results": {"notes": ["VASP then ran DD-RSH-CAM on five of the defect's structures and on the perfect cell, with the atoms held. Those are the states that were stable in r²SCAN or might become so, with any other spin that lay lowest in PBEsol but that neither of the two could hold, and the hybrid hasn't tested any other charge. The valence-band top is the perfect cell's highest level, moved by r²SCAN's step from its k-point to the true top, and the gap of 3.1 eV is DD-RSH-CAM's by our DFT code. DD-RSH-CAM's share of exact exchange falls from 100% at short range to 15% at long range, which is the inverse of the crystal's electronic permittivity, and is half way between at 0.4 Å.", "Its levels in DD-RSH-CAM aren't settled, since at a charge of +1 a carrier has a wide orbital, which in so small a cell gains up to 0.3 eV too much by exchange with itself.", "Counting from the valence-band top, the study from r²SCAN's energies, in HSE06's gap of 2.8 eV, has (0/−1) unsettled at 0.70 eV; (−1/−2) at 1.08 eV. That puts (−1/−2) 1.72 eV below HSE06's conduction-band bottom. That study's energy at a charge of −1 isn't plain r²SCAN's, whose self-interaction tends to spread a carrier. The trapped hole's energy is taken from its orbital, as calculated in the same structure without that carrier.", "These further numbers aren't settled. By DD-RSH-CAM's own states, at +1, 0, −1 and −2, (+1/0) lies 0.35 eV above the valence-band top, (0/−1) lies 0.62 eV above the valence-band top and (−1/−2) lies 0.94 eV above the valence-band top. The energy of so spread a hole depends on the cell. At its one k-point, the perfect crystal's highest filled level lies 0.09 eV below the valence-band top, and the hole gains up to 0.27 eV by exchange with itself."], "on_the_method": {"known_error": "This sort of defect wasn't checked systematically, but donors' levels deeper than 0.1 eV were 0.4 eV from measured ones on average, and anion vacancies' 0.2 eV."}}, "run_times": {"this_property": ["Our DFT code, r²SCAN DFPT permittivity and Born charges with their ground state (24 atoms, 45 k-points, further k-points of its own for the field's response): 58 s on 16 vCPUs (AMD EPYC).", "Our DFT code, RPA@r²SCAN dielectric matrix at one q-point with its ground state (24 atoms, 2 k-points, 2,316 empty bands, 100 eV screening cutoff): 1.7 min on 16 vCPUs (AMD EPYC).", "Our DFT code, DD-RSH-CAM single point (24 atoms, 36 k-points): 2.3 min on 32 vCPUs (AMD EPYC).", "Our DFT code, DD-RSH-CAM's screened stand-in single point with band energies (24 atoms, 36 k-points, bands at 2 k-points): 2.3 min on 32 vCPUs (AMD EPYC).", "Our DFT code, r²SCAN single point (24 atoms, 36 k-points): 22 s on 4 vCPUs (AMD EPYC).", "Our DFT code, HSE06 single point with band energies (24 atoms, 36 k-points, bands at 2 k-points): 3.0 min on 32 vCPUs (AMD EPYC).", "Our DFT code, r²SCAN single point with band energies (24 atoms, 45 k-points, bands at 4 k-points): 31 s on 4 vCPUs (AMD EPYC).", "Our DFT code, r²SCAN DFPT Γ-point phonons, permittivity and Born charges with their ground state (24 atoms, 45 k-points, further k-points of its own for the field's response): 2.6 min on 16 vCPUs (AMD EPYC).", "pydefect, finite-size charge corrections, 43 runs: 2 to 4 s each on 4 vCPUs, summing to 1.8 min.", "Its runs, timed or not, include those on the perfect crystal, and the semilocal search for the defect's structures."]}}